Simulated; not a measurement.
{"formula": "TaRu3", "space_group": "R-3m", "property": "surface energy and work function", "of": {"face": "(1 0 -1 1)", "terminations": ["2 Ru, with 2 Ru at 1.03 Å and TaRu at 1.29 Å beneath it as cut", "2 Ru, with TaRu at 0.26 Å beneath it as cut"]}, "method": {"name": "r²SCAN on a slab", "program": "dft", "known_error": "In our r²SCAN tests, work functions were 0.2 eV too low on average and up to 0.7 (37 faces of 16 crystals), and five elements' mean surface energies within 21% of measurement; compounds' are untested."}, "notes": ["The surface stress is rough: in our test on one face of a metal, it went from 0.8 to 1.9 N/m with the mesh and the thickness.", "The cut breaks 32.0 Ru–Ru (2.68 to 2.76 Å) and 21.3 Ta–Ru (2.67 to 2.76 Å) bonds per nm², for the two new faces together.", "The slab's two sides differ, so its energy and stress are their means, and any pair of numbers is in the order of the terminations.", "The slab is bare and stoichiometric. A learned potential (PET-OMat) chose its cut and starting positions, from which r²SCAN relaxed it, with its middle held. A reconstruction may have been missed, and no other thickness was tried.", "The values leave out spin–orbit coupling."], "values": {"mean_surface_energy_J_per_m2": 2.84, "work_function_eV": [4.54, 4.57], "mean_tensile_surface_stress_averaged_over_directions_N_per_m": 3.2, "outer_atoms_move_out_from_slab_middle_A": [{"Ru": -0.17}, {"Ru": -0.05}]}, "structure": {"cell": {"a": 5.517, "c": 19.825}, "sites": [["Ta", "3a", 0, 0, 0], ["Ta", "6c", 0, 0, 0.2252], ["Ru", "9e", 0.5, 0, 0], ["Ru", "18h", 0.1665, 0.8335, 0.1124]], "relaxed_in": "r²SCAN", "starting_structure": "a calculated one from the Alexandria database", "slab": {"atoms": 36, "thickness_A": 13.9, "surface_cell": {"a": 5.52, "b": 7.34, "gamma": 112.1}}}, "ground_state": {"method": "r²SCAN", "program": "dft", "energy_above_hull_meV_per_atom": 67, "magnetic_order": "none"}, "notes_on_the_results": {"notes": ["Another cut of this face gives 2.82 J/m²."]}, "run_times": {"this_property": ["The learned potential PET-OMat, first guess at the structure, which DFT may not use (12 atoms): 8 s on 4 vCPUs (AMD EPYC).", "The learned potential PET-OMat, screening and relaxations of candidate slabs, 3 runs (at most 112 atoms): from 60 s (1 face) to 3.0 min (13 faces) on 16 vCPUs (AMD EPYC), summing to 5.1 min.", "r²SCAN relaxation in a fixed cell, 4 runs (cell with vacuum): from 28 s (24 atoms, 49 k-points, 6 steps) to 4.5 min (72 atoms, 21 k-points, 9 steps) on 16 vCPUs, summing to 7.7 min.", "r²SCAN single point, 8 runs: from 14 s (12 atoms, 10×10×10 k-mesh) to 2.5 min (72 atoms, 40 k-points, cell with vacuum) on 16 vCPUs, summing to 11 min.", "Together these used 6.2 vCPU-hours.", "These runs were for 4 cuts of its faces together."]}}